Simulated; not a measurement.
{"formula": "Tl3VSe4", "space_group": "I-43m", "property": "lattice thermal conductivity", "of": {"temperature_K": 300}, "method": {"name": "the phonons' Boltzmann equation with three-phonon, four-phonon and isotope scattering, and wave-like tunnelling between branches, on forces from r²SCAN+rVV10", "program": "The DFT code, phono3py 4.13 and FourPhonon 1.3, with our own scripts for the force constants", "known_error": "In our tests near 300 K, some in PBEsol, crystals that were too anharmonic for this method or had imaginary modes came out at 0.3 to 4 times the measured value."}, "notes": ["The crystal is taken as perfectly ordered, and any mixing of its elements on one kind of site, as in a solid solution, would usually lower the conductivity, and greatly if their masses differ widely.", "Wavevectors q are in the reciprocal axes of the conventional cell.", "The vibrations are calculated without spin–orbit coupling, which can shift them with such heavy atoms.", "The remaining notes are on the crystal's structure and ground state.", "The gap in r²SCAN+rVV10 is typically 20 to 30% too narrow, by our tests."], "caution": "Some of these results are doubtful; see the notes after them.", "structure": {"cell": {"a": 7.729}, "sites": [["Tl", "6b", 0, 0.5, 0.5], ["V", "2a", 0, 0, 0], ["Se", "8c", 0.1703, 0.1703, 0.1703]], "relaxed_in": "r²SCAN+rVV10", "starting_structure": "a calculated one from the Materials Project"}, "values": {"conductivity_W_per_m_K": null}, "measured": ["The measured thermal conductivity of the lattice is 0.3 W/(m K) (quoted by Zhu et al., Energy & Environmental Science, 2021).", "Defects scatter too, so a real sample's value tends to lie below a perfect crystal's."], "ground_state": {"method": "r²SCAN+rVV10", "program": "dft", "energy_above_hull_meV_per_atom": 0, "magnetic_order": "none"}, "notes_on_the_results": {"notes": ["The conductivity isn't settled, since at 300 K the calculated widths of its phonons are on average 9.0% of their frequencies, and we trust this perturbation theory only up to 8%. Without four-phonon scattering, whose calculated rates are unsure once they are so high, the mean width would be 5.2%. The fitted force constants give no imaginary phonon.", "The solution itself came to 0.25 W/(m K), as a mean over directions. That and the figures below may be far off, and count as no values. In our tests, crystals that were too anharmonic mostly came out at 0.4 to 0.9 times their measured conductivities, but CuI at 4 times. The force constants were fitted to the forces in 78 randomly displaced supercells, with Born charges found by perturbation theory with r²SCAN.", "The heat capacity is 1.37 MJ/(m³ K). In displacements as large as classical thermal motion's, the cubic forces are 20% of the harmonic ones. The strongest bonds set that figure, which says little of a loosely held atom. Over all the modes, most of which carry little heat, the phonons' widths are on average 9.0% of their frequencies, and would be 5.2% without four-phonon scattering. Four-phonon collisions make 34% of the scattering of those that carry the heat.", "Half of the heat is carried by phonons below 21 cm⁻¹, and nine tenths below 80, in a spectrum that reaches 379 and whose widest gap runs from 235 to 374. Half is carried by free paths of over 1.6 nm, in modes that hold 3.1% of the heat capacity. Half is carried by phonons that are faster than 0.91 km/s, and half by those that live longer than 1.7 ps. These medians follow whichever modes still carry the heat, so more scattering can raise them.", "By frequency, in steps of 10 cm⁻¹ from zero, the shares of the heat are 15, 31, 12, 9, 7, 7, 5, 4 and 5%, with 4% above 90. By branch, counted from the lowest at each wavevector, the first 6 carry 16, 24, 14, 4, 5 and 4%, and the other 18 together 34%.", "These are the 8 modes with the largest shares of the heat on this mesh of 1,331 wavevectors, each with its number of equivalent wavevectors, its frequency, speed and lifetime, and their joint share: branch 2 at q = (1/11, 1/11, 0), ×12, 9 cm⁻¹, 1.5 km/s, 19 ps, 7.4%; branch 1 at q = (1/11, 1/11, 0), ×12, 5 cm⁻¹, 0.91 km/s, 32 ps, 4.8%; branch 2 at q = (2/11, 1/11, 1/11), ×24, 12 cm⁻¹, 1.3 km/s, 10.0 ps, 4.6%; branch 3 at q = (1/11, 1/11, 0), ×12, 13 cm⁻¹, 2.1 km/s, 4.7 ps, 3.9%; branch 3 at q = (2/11, 1/11, 1/11), ×24, 21 cm⁻¹, 1.7 km/s, 4.2 ps, 3.5%; branch 1 at q = (2/11, 1/11, 1/11), ×24, 11 cm⁻¹, 1.2 km/s, 7.8 ps, 2.8%; branch 2 at q = (3/11, 1/11, 0), ×24, 12 cm⁻¹, 1.3 km/s, 4.9 ps, 2.0%; branch 3 at q = (2/11, 0, 0), ×6, 20 cm⁻¹, 2.1 km/s, 5.3 ps, 1.9%. The modes nearest Γ also stand for the longer waves that the mesh misses, so their shares, and those of the lowest frequencies, depend on the mesh. The four-phonon rates are sampled at random, so the lifetime and share of a mode that is scattered mostly that way can be far off.", "It would be 48% higher without four-phonon scattering, 6% higher with one isotope of each element, and the same by relaxation times. Tunnelling between modes gives 36% of it, or 0.09 W/(m K), which is left out of the shares of the heat above. Our own correction for the longest sound waves, which phono3py's mesh samples poorly, gives 6% of the conductivity. In grains of 100 nm, whose walls scatter every phonon, it is 0.24 W/(m K), or 96% as much. That includes 0.09 W/(m K) of tunnelling, which was calculated again with the walls' scattering added to the modes' widths. Of the heat in those grains, tunnelling aside, half is carried below 25 cm⁻¹ and nine tenths below 82, and the lowest three branches carry 51%. Tunnelling isn't calculated again for the mean values without four-phonon scattering and with one isotope of each element, but is held at 0.09 W/(m K).", "By the fitted force constants, the lowest optical mode at Γ is 31 cm⁻¹, with 79% of its kinetic energy on Tl and 21% on Se; and the lowest mode of the waves that double the cell, at H, is 10 cm⁻¹, with 90% of its kinetic energy on Tl. Under 40 cm⁻¹ the fit can be off by tens of cm⁻¹, and can hide a weak instability. A mode can be low because its atoms are heavy, so these shares needn't show which atom is held most loosely.", "At 300 K its phonons are strongly damped. Heat then also shifts their frequencies, which is left out, and can change the value by a third or more.", "A separate calculation of its harmonic spectrum, by frozen waves, found no imaginary mode at its own wavevectors."]}, "run_times": {"this_property": ["Drawing of randomly displaced supercells: 1 s on 4 vCPUs (Intel Xeon).", "r²SCAN+rVV10 single point, 74 runs: from 9 s (24 atoms, 12 k-points) to 38 s (24 atoms, 36 k-points) on 16 vCPUs, summing to 19 min.", "r²SCAN+rVV10 single point, 8 runs (24 atoms, 9 k-points): 23 to 26 s each on 4 vCPUs (AMD EPYC), summing to 3.2 min.", "r²SCAN DFPT permittivity and Born charges with their ground state (8 atoms, 4×4×4 k-mesh, further k-points of its own for the field's response): 50 s on 4 vCPUs (AMD EPYC).", "phono3py and FourPhonon, phonon Boltzmann transport with three-phonon scattering and randomly sampled four-phonon processes, after a fit of force constants to given forces (8 atoms, 1,331 three-phonon q-points): 1.9 min on 16 vCPUs (Intel Xeon).", "Together these used 5.9 vCPU-hours."]}}